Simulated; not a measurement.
{"formula": "TiTa2Sb", "space_group": "P4_2/mmc", "property": "orbital make-up of the electronic states", "method": {"name": "r²SCAN, with Löwdin's projections of the states", "program": "our DFT code", "known_error": "In our tests on 61 crystals, our DFT code and VASP agreed within 0.05 eV on a centre and 1 point on a share nine times in ten, but another choice of orbitals often changes a share by 10 to 60% of itself, and typically moves a centre by 0.1 eV, or by 0.3 for an early metal's d and 0.7 for a metal's p."}, "notes": ["Our DFT code projects the states on free atoms' orbitals, made orthogonal by Löwdin's method, and our own script averages over energy, so counts and shares are approximate.", "A shell's centre is the mean energy of the middle 80% of its filled states, over all its element's atoms, and its marks are the means around their 10% and 90% points. Its count includes its share of the bonds, so a formally empty shell has one too.", "Energies are from the Fermi level, and states are counted down to −17 eV. A shell may have gaps between its marks, so its centre is a mean and needn't be a level. Weight in a distant band can pull a mark far out, and the centre too.", "Densities of states are of both spins, and are converged to about 5%, except beside narrow peaks and in dips. Those at the Fermi level are averaged over about 0.1 eV, so beside a steep edge they take in its tail.", "The rest of the states lies in shells that aren't named, such as most elements' outer s, or in no orbital, as between the atoms. Most metals' empty p shells aren't projected on, so their neighbours' counts and shares take in part of that weight.", "These states are calculated without spin–orbit coupling, which would split Sb 5p and Ta 5d."], "caution": "The crystal's structure or ground state is in some doubt; see the notes after the results.", "structure": {"cell": {"a": 5.283, "c": 5.186}, "sites": [["Ti", "2e", 0, 0, 0.25], ["Ta", "4k", 0.2504, 0.5, 0.5], ["Sb", "2c", 0, 0.5, 0]], "relaxed_in": "r²SCAN", "starting_structure": "a calculated one from the Open Quantum Materials Database"}, "values": {"filled_shells": {"Ti 3d": {"electrons_per_atom": 3.0, "centre_eV": -1.22, "lower_mark_eV": -3.9, "upper_mark_eV": -0.2}, "Ta 5d": {"electrons_per_atom": 4.2, "centre_eV": -2.02, "lower_mark_eV": -5.1, "upper_mark_eV": -0.3}, "Sb 5s": {"electrons_per_atom": 1.4, "centre_eV": -10.85, "lower_mark_eV": -11.4, "upper_mark_eV": -8.0}, "Sb 5p": {"electrons_per_atom": 3.5, "centre_eV": -4.42, "lower_mark_eV": -6.2, "upper_mark_eV": -1.8}}, "states_at_the_fermi_level_per_eV_per_atom": 1.03, "mean_states_per_eV_per_atom_in_ranges_from_the_fermi_level": {"−1.5 to 0 eV": 1.04, "−0.3 to 0 eV": 1.31, "0 to 0.3 eV": 0.71, "0 to 1.5 eV": 0.51}, "shares_at_the_fermi_level_percent": {"Ta 5d": 53, "Ti 3d": 34, "Sb 5p": 3, "the rest": 10}, "states_at_the_fermi_level_per_eV_per_atom_of_its_element": {"Ti 3d": 1.4, "Ta 5d": 1.1, "Sb 5s": 0.018, "Sb 5p": 0.11}}, "ground_state": {"method": "r²SCAN", "program": "our DFT code", "energy_above_hull_meV_per_atom": 92, "magnetic_order": "antiferromagnetic", "kind_of_order_is_decided_in_this_method": false}, "notes_on_the_results": {"notes": ["Within 1.5 eV of the Fermi level the density of states, per eV and atom and averaged over about 0.1 eV, is highest (1.34) at −0.20 eV. It stays above half of that from −1.43 to +0.18 eV. Within 1.5 eV of the Fermi level it is lowest (0.31) at +0.50 eV.", "The remaining notes are on the crystal's structure and ground state.", "The magnetic order is undecided, since the lowest states are too close to rank with confidence. DFT often gives a metal weak moments that the real one lacks, so this one's may not be real."]}, "run_times": {"this_property": ["Our DFT code, r²SCAN single point with density of states (16 atoms, 7×7×7 k-mesh, 13×13×13 k-mesh for the density of states, spin-polarised): 3.2 min on 16 vCPUs (Intel Xeon)."]}}